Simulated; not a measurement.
{"formula": "TiVAg", "space_group": "I4/mmm", "property": "electric field gradients and quadrupole couplings", "method": {"name": "r²SCAN", "program": "dft", "known_error": "In our tests on 74 crystals, 83 quadrupole couplings of various elements lay typically 10% from the measured ones, and within 25% four times in five, though small ones can be far off."}, "notes": ["The gradients are for atoms at rest. Vzz is the tensor's principal value of largest size. A coupling is the size of eQVzz/h, for the isotope's tabulated quadrupole moment Q (Stone, IAEA, INDC(NDS)-0833, 2021)."], "caution": "Some of these results are doubtful; see the notes after them.", "values": {"sites": {"Ti": {"Vzz_1e21_V_per_m2": 0.27, "asymmetry": 0.0, "isotope": "49Ti", "quadrupole_coupling_size_MHz": 1.6, "highest_NQR_line_MHz": 0.342}, "V": {"Vzz_1e21_V_per_m2": 3.91, "asymmetry": 0.0, "Vzz_axis": "along c", "isotope": "51V", "quadrupole_coupling_size_MHz": 4.92, "highest_NQR_line_MHz": 1.05}, "Ag": {"Vzz_1e21_V_per_m2": -3.16, "asymmetry": 0.0}}}, "structure": {"cell": {"a": 2.969, "c": 22.757}, "sites": [["Ti", "4e", 0, 0, 0.1471], ["V", "4e", 0, 0, 0.2807], ["Ag", "4e", 0, 0, 0.4404]], "relaxed_in": "r²SCAN", "starting_structure": "a calculated one from the Alexandria database"}, "ground_state": {"method": "r²SCAN", "program": "dft", "energy_above_hull_meV_per_atom": 111, "magnetic_order": "none"}, "notes_on_the_results": {"notes": ["By Löwdin's projections, V's d orbitals hold 4.06 electrons, and dxy + dx²−y² − (dxz + dyz)/2 − dz² is +0.02, with z along the axis of Vzz. These counts move charge from anions to cations, so they compare only between sites with like neighbours, and to about 0.03 electron. A positive imbalance makes Vzz more positive, but uneven p orbitals, which aren't counted, often outweigh it.", "At Ti and Ag, a coarser mesh of k-points may change the gradient by up to a quarter, or by 0.04 × 10²¹ V/m² where it is small."]}, "run_times": {"this_property": ["r²SCAN single point with electric field gradients (6 atoms, 4,096 k-points): 23 s on 16 vCPUs (Intel Xeon).", "r²SCAN single point with electric field gradients (6 atoms, 2,048 k-points): 18 s on 4 vCPUs (AMD EPYC).", "r²SCAN single point (6 atoms, 1,152 k-points): 14 s on 4 vCPUs (AMD EPYC).", "Together these used 8.3 vCPU-minutes."]}}